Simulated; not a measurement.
{"formula": "ZnSiP2", "space_group": "I-42d", "property": "relaxed structure and ground state", "method": {"name": "BLYP", "program": "dft", "in_general": "The crystal is relaxed with density functional theory in a plane-wave PAW code, using BLYP, a GGA functional, with spin. DFT starts from a learned potential's guess (PET-MAD or PET-OMat) where that lies near the starting structure, and from the starting structure too where the guess goes far. A few collinear magnetic orders are tried wherever a moment survives, and the relaxation keeps the starting symmetry unless such an order lowers it. All this is at 0 K, for perfectly ordered crystals, without zero-point energy, spin–orbit coupling, a Hubbard U or long-range dispersion forces."}, "structure": {"cell": {"a": 5.503, "c": 10.705}, "sites": [["Zn", "4a", 0, 0, 0], ["Si", "4b", 0, 0, 0.5], ["P", "8d", 0.2692, 0.25, 0.125]], "relaxed_in": "BLYP", "starting_structure": "a calculated one from the Open Quantum Materials Database", "before_relaxation": {"space_group": "I-42d", "cell": {"a": 5.412, "c": 10.493}, "sites": [["Zn", "4a", 0, 0, 0], ["Si", "4b", 0, 0, 0.5], ["P", "8d", 0.2675, 0.25, 0.125]]}}, "values": {"volume_Å3_per_atom": 20.26, "density_g_per_cm3": 3.18, "formation_energy_eV_per_atom": -0.355, "band_gap_eV": 1.64, "least_direct_gap_eV": 1.64, "magnetic_order": "none"}, "notes_on_the_results": {"notes": ["Relaxed ZnSiP₂: space group I-42d, 8 atoms in the primitive cell, 20.26 Å³ per atom, 3.18 g/cm³", "Neighbours: Zn has 4 P at 2.42 Å [ZnP₄ tetrahedron]. Si has 4 P at 2.30 Å [SiP₄ tetrahedron]. P has 2 Si at 2.30 Å and 2 Zn at 2.42 Å. The shortest Zn–Zn distance is 3.84 Å, Zn–Si 3.84 Å and Si–Si 3.84 Å.", "Formation energy: −0.355 eV per atom, from hcp Zn (space group P6_3/mmc), Si (space group Fd-3m) and black P (space group Cmce; measured enthalpies start from red P or else from white P, which lies higher).", "Magnetism: no moments survive from a start with parallel spins.", "Band gap (BLYP): 1.64 eV, direct, at Γ. The conduction bands are as low at a point near k = (0.19, 0, 1), to within 0.01 eV. Here k is in the reciprocal axes of the conventional cell."]}, "run_times": {"this_calculation": ["BLYP single point, 2 runs (8 atoms): 4 s (75 k-points, spin-polarised) and 4 s (245 k-points) on 4 vCPUs (AMD EPYC).", "BLYP relaxation (8 atoms, 75 k-points, 5 steps): 9 s on 4 vCPUs (AMD EPYC).", "BLYP single point with band energies, 2 runs (8 atoms, 75 k-points): 3 s (bands at 16 k-points) and 5 s (bands at 62 k-points) on 4 vCPUs (AMD EPYC).", "Together these used 1.7 vCPU-minutes."]}}